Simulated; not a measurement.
{"formula": "TiCr2B2", "space_group": "I4/mmm", "property": "Bader charges", "method": {"name": "r²SCAN, with Bader's analysis of the density", "program": "our DFT code", "known_error": "In our tests on over 100 crystals, our DFT code's and VASP's mean charges of an element differed by 0.01 e in the median, and by about 0.3 e at most, in perchlorates, where our DFT code's match a calculation with all the electrons."}, "notes": ["A Bader charge is not an oxidation state: in a salt it's usually smaller, and in an alloy it also counts how the atoms share the space.", "Our own script averages the atoms' charges, and gives any maximum of the density on a bond between two like atoms of a non-metal or metalloid to those atoms.", "Electrons between the atoms, as in an electride, count as an atom's unless the density has a maximum there.", "The remaining notes are on the crystal's structure and ground state.", "r²SCAN puts the magnetic metals Cr, Fe and Co too low in energy beside many of their compounds, so one that has been made can seem unstable, most of all where that element is among its competing phases."], "values": {"mean_charges_e": {"Ti": 1.55, "Cr": 0.41, "B": -1.18}, "mean_basin_volumes_Å3": {"Ti": 8.9, "Cr": 10.0, "B": 10.4}}, "structure": {"cell": {"a": 3.251, "c": 9.387}, "sites": [["Ti", "2a", 0, 0, 0], ["Cr", "4d", 0, 0.5, 0.25], ["B", "4e", 0, 0, 0.409]], "relaxed_in": "r²SCAN", "starting_structure": "a guess, made by putting other elements into a structure that a learned potential had relaxed, and scaling its cell"}, "ground_state": {"method": "r²SCAN", "program": "our DFT code", "energy_above_hull_meV_per_atom": 211, "magnetic_order": "none"}, "run_times": {"this_property": ["Our DFT code, r²SCAN single point with Bader charges (5 atoms, 1,728 k-points): 16 s on 4 vCPUs (AMD EPYC)."]}}